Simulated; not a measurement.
{"formula": "Cu2GaAlO2(AsO4)2", "space_group": "P2_1", "property": "band gap", "method": {"name": "HSE06, without phonons or spin–orbit coupling", "program": "dft", "known_error": "In our tests on nine magnetic oxides of copper, HSE06's gap was always wider than the measured one, by 1.4 eV on average."}, "notes": ["Excitations within a partly filled d shell can absorb light far below this gap.", "Coordinates of k are in the reciprocal axes of the conventional cell.", "The remaining notes are on the crystal's structure and ground state.", "r²SCAN can choose the wrong magnetic order, or give one to a crystal that really has none."], "values": {"band_gap_eV": 4.41, "gap_type": "direct", "valence_top_at": "zone-boundary point k = (0, 0.5, 0.5)", "conduction_bottom_at": "zone-boundary point k = (0, 0.5, 0.5)", "least_direct_gap_eV": 4.41, "sizes_of_the_largest_moments_within_atomic_spheres_μB": {"Cu": 0.77}}, "structure": {"cell": {"a": 5.699, "b": 10.233, "c": 7.365, "beta": 100.43}, "sites": [["Cu", "2a", 0.1624, 0, 0.4628], ["Cu", "2a", 0.3383, 0.2798, 0.5412], ["Ga", "2a", 0.187, 0.8177, 0.1434], ["Al", "2a", 0.3116, 0.4645, 0.8552], ["As", "2a", 0.1703, 0.7506, 0.7219], ["As", "2a", 0.3257, 0.5282, 0.2734], ["O", "2a", 0.0179, 0.422, 0.7601], ["O", "2a", 0.0947, 0.18, 0.378], ["O", "2a", 0.1183, 0.8486, 0.8933], ["O", "2a", 0.1269, 0.6463, 0.1941], ["O", "2a", 0.2104, 0.4441, 0.4327], ["O", "2a", 0.2908, 0.833, 0.5636], ["O", "2a", 0.3592, 0.6302, 0.8079], ["O", "2a", 0.3754, 0.4366, 0.0951], ["O", "2a", 0.409, 0.0991, 0.6279], ["O", "2a", 0.4928, 0.8639, 0.2382]], "relaxed_in": "r²SCAN", "starting_structure": "a calculated one from the Materials Project"}, "ground_state": {"method": "r²SCAN", "program": "dft", "energy_above_hull_meV_per_atom": 0, "band_gap_eV": 1.87, "magnetic_order": "antiferromagnetic"}, "notes_on_the_results": {"notes": ["The valence bands are as high at a point near k = (0.2, 0, 0.2), to within 0.01 eV."]}, "run_times": {"this_property": ["HSE06 single point with band energies (32 atoms, 20 k-points, bands at 6 k-points, spin-polarised): 1.7 min on 16 vCPUs (AMD EPYC)."]}}